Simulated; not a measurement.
{"formula": "Y4N2Te2Se", "space_group": "C2/m", "property": "surface energy and band edges", "of": {"face": "(0 1 0)", "termination": "Y4N2Te2Se, with Y4N2Te2Se at 2.01 Å beneath it as cut"}, "method": {"name": "r²SCAN on a slab, with HSE06 for the band edges that are marked so", "program": "dft", "known_error": "In our tests on ten faces, ionisation energies were on average 0.4 eV off in HSE06 and 0.8 in r²SCAN, and up to 1.1 and 1.7 too low (MgO), and seven faces' affinities 0.3 and 0.4 eV off on average, and up to 0.9 and 1.2; the surface energy is untested."}, "notes": ["The band edges are the crystal's own, and leave out the face's states in the gap.", "The cut breaks 11.0 Y–Te (3.13 to 3.75 Å), 3.7 Y–N (2.30 Å) and 3.7 Y–Se (2.87 Å) bonds per nm², for the two new faces together.", "The slab is bare and stoichiometric. A learned potential (PET-OMat) chose its cut and starting positions, from which r²SCAN relaxed it, with its middle held. A reconstruction may have been missed.", "The values leave out spin–orbit coupling."], "caution": "The crystal's structure or ground state is in some doubt; see the notes after the results.", "values": {"surface_energy_J_per_m2": 1.11, "ionisation_energy_eV": 3.94, "electron_affinity_eV": 3.2, "ionisation_energy_hse06_eV": 4.12, "electron_affinity_hse06_eV": 3.04, "gap_at_face_eV": 0.27, "filled_surface_states_above_valence_top_eV": 0.36, "empty_surface_states_below_conduction_bottom_eV": 0.1, "tensile_surface_stress_averaged_over_directions_N_per_m": -0.1, "outer_atoms_move_out_from_slab_middle_A": {"Te": -0.15, "Y": {"least": -0.34, "greatest": -0.16}, "N": -0.12, "Se": 0.17}}, "structure": {"cell": {"a": 15.64, "b": 4.013, "c": 7.263, "beta": 106.5}, "sites": [["Y", "4i", 0.2104, 0, 0.1482], ["Y", "4i", 0.446, 0, 0.2262], ["N", "4i", 0.3233, 0, 0.0119], ["Te", "4i", 0.1344, 0, 0.5374], ["Se", "2a", 0, 0, 0]], "relaxed_in": "r²SCAN", "starting_structure": "a calculated one from the Alexandria database", "slab": {"atoms": 81, "thickness_A": 18.1, "surface_cell": {"a": 7.26, "b": 15.26, "gamma": 79.3}}}, "ground_state": {"method": "r²SCAN", "program": "dft", "energy_above_hull_meV_per_atom": 48, "magnetic_order": "none"}, "notes_on_the_results": {"notes": ["The remaining notes are on the crystal's structure and ground state.", "Without spin–orbit coupling, a narrow gap in r²SCAN of a compound of Sb, Te, Hg or Tl can be too wide as well as too narrow."]}, "run_times": {"this_property": ["The learned potential PET-OMat, first guess at the structure, which DFT may not use (9 atoms): 10 s on 4 vCPUs (AMD EPYC).", "The learned potential PET-OMat, screening and relaxations of candidate slabs, 3 runs (at most 128 atoms): from 53 s (1 face) to 3.5 min (14 faces) on 16 vCPUs (AMD EPYC), summing to 5.5 min.", "r²SCAN relaxation in a fixed cell, 6 runs (cell with vacuum): from 15 s (18 atoms, 18 k-points, 5 steps) to 81 s (72 atoms, 9 k-points, 4 steps) on 16 vCPUs (AMD EPYC), summing to 5.2 min.", "r²SCAN single point, 4 runs: from 17 s (18 atoms, 8 k-points, cell with vacuum) to 40 s (18 atoms, 28 k-points, cell with vacuum) on 4 vCPUs (AMD EPYC), summing to 1.7 min.", "r²SCAN single point, 8 runs: from 13 s (18 atoms, 96 k-points) to 92 s (81 atoms, 8 k-points, cell with vacuum) on 16 vCPUs, summing to 5.4 min.", "r²SCAN single point with band energies, 3 runs (cell with vacuum): from 50 s (27 atoms, 28 k-points, bands at 32 k-points) to 2.1 min (72 atoms, 16 k-points, bands at 17 k-points) on 16 vCPUs (AMD EPYC), summing to 4.7 min.", "r²SCAN single point with band energies, 2 runs (9 atoms, bands at 1 k-point): 9 s (80 k-points) and 10 s (96 k-points) on 4 vCPUs (AMD EPYC).", "HSE06 single point with band energies (9 atoms, 80 k-points, bands at 5 k-points): 30 s on 16 vCPUs (AMD EPYC).", "HSE06 single point, 3 runs (cell with vacuum): from 35 s (18 atoms, 8 k-points) to 5.3 min (54 atoms, 6 k-points) on 16 vCPUs (AMD EPYC), summing to 8.2 min.", "Together these used 8.0 vCPU-hours.", "These runs were for 3 cuts of its faces together."]}}